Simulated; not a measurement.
{"formula": "InO", "space_group": "I4/mmm", "property": "surface energy and band edges", "of": {"face": "(1 0 1)", "termination": "O, with In at 0.38 Å beneath it as cut"}, "method": {"name": "r²SCAN on a slab, with HSE06 for the band edges that are marked so", "program": "dft", "known_error": "In our tests on ten faces, ionisation energies were on average 0.4 eV off in HSE06 and 0.8 in r²SCAN, and up to 1.1 and 1.7 too low (MgO), and seven faces' affinities 0.3 and 0.4 eV off on average, and up to 0.9 and 1.2; the surface energy is untested."}, "notes": ["The cut breaks 9.9 In–O (2.19 Å) bonds per nm², for the two new faces together.", "The slab is bare and stoichiometric. A learned potential (PET-OMat) chose its cut and starting positions, from which r²SCAN relaxed it, with its middle held. A reconstruction may have been missed.", "The remaining notes are on the crystal's structure and ground state.", "The gap of an oxide of Zn, Cd, In or tetravalent Sn in r²SCAN is often half the real one."], "structure": {"cell": {"a": 3.914, "c": 9.507}, "sites": [["In", "4e", 0, 0, 0.1458], ["O", "4d", 0, 0.5, 0.25]], "relaxed_in": "r²SCAN", "starting_structure": "a calculated one from the Alexandria database", "slab": {"atoms": 24, "thickness_A": 21.7, "surface_cell": {"a": 3.91, "b": 5.5, "gamma": 110.8}}}, "values": {"surface_energy_J_per_m2": 0.68, "ionisation_energy_eV": 5.23, "electron_affinity_eV": 4.16, "ionisation_energy_hse06_eV": 5.52, "electron_affinity_hse06_eV": 3.88, "gap_at_face_eV": 1.07, "tensile_surface_stress_averaged_over_directions_N_per_m": 0.8, "outer_atoms_move_out_from_slab_middle_A": {"O": -0.07}}, "ground_state": {"method": "r²SCAN", "program": "dft", "energy_above_hull_meV_per_atom": 0, "magnetic_order": "none"}, "run_times": {"this_property": ["The learned potential PET-OMat, first guess at the structure, which DFT may not use (4 atoms): 9 s on 4 vCPUs (AMD EPYC).", "The learned potential PET-OMat, screening and relaxations of candidate slabs, 3 runs (at most 128 atoms): from 29 s (1 face) to 88 s (12 faces) on 16 vCPUs (Intel Xeon), summing to 2.5 min.", "r²SCAN relaxation in a fixed cell, 6 runs (cell with vacuum): from 7 s (16 atoms, 15 k-points, 4 steps) to 24 s (40 atoms, 16 k-points, 3 steps) on 16 vCPUs (AMD EPYC), summing to 81 s.", "r²SCAN single point, 10 runs: from 6 s (4 atoms, 252 k-points) to 42 s (24 atoms, 36 k-points, cell with vacuum) on 4 vCPUs (AMD EPYC), summing to 2.9 min.", "r²SCAN single point, 3 runs (cell with vacuum): from 11 s (24 atoms, 24 k-points) to 27 s (40 atoms, 36 k-points) on 16 vCPUs (AMD EPYC), summing to 51 s.", "r²SCAN single point with band energies, 3 runs (cell with vacuum): from 19 s (24 atoms, 24 k-points, bands at 46 k-points) to 41 s (40 atoms, 36 k-points, bands at 28 k-points) on 16 vCPUs (AMD EPYC), summing to 86 s.", "r²SCAN single point with band energies, 2 runs (4 atoms, bands at 1 k-point): 4 s (147 k-points) and 5 s (243 k-points) on 4 vCPUs (AMD EPYC).", "HSE06 single point with band energies (4 atoms, 243 k-points, bands at 1 k-point): 9 s on 16 vCPUs (AMD EPYC).", "HSE06 single point, 3 runs (cell with vacuum): from 69 s (16 atoms, 16 k-points) to 3.5 min (28 atoms, 8 k-points) on 16 vCPUs (AMD EPYC), summing to 6.6 min.", "Together these used 3.7 vCPU-hours.", "These runs were for 3 cuts of its faces together."]}}